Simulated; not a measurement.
{"formula": "C24H30Cl4N4O2", "space_group": "P-1", "property": "relaxed structure and formation energy", "method": {"name": "r²SCAN+rVV10", "program": "dft", "known_error": "On molecular and organic crystals with hydrogen in our tests, none with a Hubbard U, it put 14 formation energies 0.1 eV per atom below their measured enthalpies, and made volumes 5% too small, on average. Its competing phases and elements may have used any of our builds. Put on one zero, their energies agreed within 0.13 meV per atom in nine of ten, but about one magnetic run in fifty ended in another state."}, "notes": ["The hull is built from a list of measured and predicted phases of these elements, in the same method. Most of those were relaxed by a learned potential and then loosely by DFT, which in a few left the potential's cell as it was.", "The formation energy leaves out zero-point energy, which matters with so much hydrogen, and in our tests those of compounds rich in N–H bonds lay 0.06 to 0.19 eV per atom below their measured enthalpies.", "The cohesive energy is relative to free atoms, and not to free molecules.", "An organic compound can lie far above the hull and still keep, since its bonds change only over high barriers.", "The groups are judged by their atoms' distances, and leave out bonds to metals.", "A label such as C1 counts that element's sites, in the structure's order.", "The formation energy is relative to graphite, H₂ molecules, O₂ molecules, N₂ molecules and Cl₂ molecules.", "Our list of phases has no other structure of this formula, so none was compared.", "In a crystal of molecules, the gap in r²SCAN+rVV10 was typically 35 to 45% narrower than by G₀W₀ in our tests."], "structure": {"cell": {"a": 8.846, "b": 8.949, "c": 9.556, "alpha": 64.07, "beta": 77.95, "gamma": 68.9}, "sites": [["C", "2i", 0.0101, 0.0258, 0.2905], ["C", "2i", 0.0414, 0.0379, 0.4227], ["C", "2i", 0.0877, 0.0959, 0.1459], ["C", "2i", 0.1549, 0.1225, 0.4044], ["C", "2i", 0.1805, 0.4504, 0.9001], ["C", "2i", 0.1989, 0.1788, 0.1323], ["C", "2i", 0.2035, 0.5441, 0.6122], ["C", "2i", 0.2334, 0.1923, 0.2606], ["C", "2i", 0.2558, 0.5365, 0.7427], ["C", "2i", 0.3713, 0.6183, 0.7219], ["C", "2i", 0.3732, 0.7105, 0.4468], ["C", "2i", 0.4304, 0.7062, 0.5724], ["H", "2i", 0.0606, 0.0875, 0.0445], ["H", "2i", 0.0756, 0.0384, 0.7031], ["H", "2i", 0.0592, 0.4537, 0.8888], ["H", "2i", 0.1135, 0.4847, 0.6189], ["H", "2i", 0.1764, 0.5138, 0.9765], ["H", "2i", 0.1852, 0.134, 0.5027], ["H", "2i", 0.2213, 0.6325, 0.3728], ["H", "2i", 0.2851, 0.1974, 0.9065], ["H", "2i", 0.319, 0.2593, 0.2477], ["H", "2i", 0.3486, 0.6981, 0.0559], ["H", "2i", 0.3936, 0.2561, 0.9909], ["H", "2i", 0.386, 0.8516, 0.905], ["H", "2i", 0.4124, 0.6166, 0.8223], ["H", "2i", 0.4122, 0.7785, 0.3272], ["H", "2i", 0.4815, 0.2267, 0.4494], ["O", "2i", 0.4367, 0.7327, 0.9803], ["N", "2i", 0.2632, 0.6295, 0.4704], ["N", "2i", 0.2751, 0.2611, 0.9799], ["Cl", "2i", 0.1522, 0.6225, 0.2001], ["Cl", "2i", 0.3262, 0.1036, 0.7407]], "relaxed_in": "r²SCAN+rVV10", "before_relaxation": {"source": "a measured one from the Crystallography Open Database", "space_group": "P-1", "cell": {"a": 8.976, "b": 9.144, "c": 9.532, "alpha": 63.84, "beta": 78.56, "gamma": 70.59}, "sites": [["C", "2i", 0.0087, 0.0308, 0.2892], ["C", "2i", 0.0414, 0.038, 0.4224], ["C", "2i", 0.0858, 0.1015, 0.1448], ["C", "2i", 0.1555, 0.1177, 0.4057], ["C", "2i", 0.1812, 0.4465, 0.9009], ["C", "2i", 0.1966, 0.1796, 0.1332], ["C", "2i", 0.2041, 0.5432, 0.6116], ["C", "2i", 0.2328, 0.1878, 0.2625], ["C", "2i", 0.2548, 0.5348, 0.7425], ["C", "2i", 0.368, 0.6156, 0.7223], ["C", "2i", 0.372, 0.7082, 0.4477], ["C", "2i", 0.4272, 0.7027, 0.5729], ["H", "2i", 0.0624, 0.0958, 0.0569], ["H", "2i", 0.0665, 0.0225, 0.7028], ["H", "2i", 0.0738, 0.4528, 0.8898], ["H", "2i", 0.1284, 0.4894, 0.6219], ["H", "2i", 0.176, 0.5046, 0.9665], ["H", "2i", 0.1802, 0.124, 0.4928], ["H", "2i", 0.2301, 0.6316, 0.3895], ["H", "2i", 0.2783, 0.2099, 0.9183], ["H", "2i", 0.3089, 0.2403, 0.2535], ["H", "2i", 0.368, 0.718, 0.053], ["H", "2i", 0.3714, 0.2576, 0.9916], ["H", "2i", 0.392, 0.844, 0.922], ["H", "2i", 0.4046, 0.6116, 0.809], ["H", "2i", 0.4096, 0.7673, 0.3468], ["H", "2i", 0.4962, 0.2433, 0.4411], ["O", "2i", 0.434, 0.7448, 0.9813], ["N", "2i", 0.2632, 0.6281, 0.4699], ["N", "2i", 0.2722, 0.2639, 0.9794], ["Cl", "2i", 0.1593, 0.6138, 0.2002], ["Cl", "2i", 0.3236, 0.1092, 0.742]]}}, "values": {"formation_energy_eV_per_atom": -0.239, "energy_above_hull_meV_per_atom": 176, "cohesive_energy_eV_per_atom": 4.7, "band_gap_eV": 2.83, "gap_is_direct": false, "least_direct_gap_eV": 2.85, "density_g_per_cm3": 1.44, "volume_Å3_per_atom": 9.9, "magnetic_order": "none", "covalent_groups_of_non_metals_per_formula_unit": {"C24H26N4": 1, "H2O": 2}, "dimensions_of_bonding": 0, "is_polar": false, "nearest_neighbours_Å": {"H–O": 0.98, "H–N": 1.05, "C–H": 1.08, "C–C": 1.38, "H–Cl": 1.92}, "neighbours": {"C1, C3, C4, C8, C10 and C12": "1 H at 1.08 to 1.09 Å and 2 C at 1.38 to 1.40 Å (C–C–C 119 to 121°)", "C2 and C9": "3 C at 1.39 to 1.50 Å", "C5": "2 H at 1.09 Å (111° apart), 1 C at 1.50 Å and 1 N at 1.51 Å (C–C–N 112°)", "C6": "2 C at 1.39 Å and 1 N at 1.46 Å", "C7 and C11": "1 H at 1.08 Å, 1 N at 1.34 Å and 1 C at 1.38 to 1.39 Å (N–C–C 120°)", "H1, H2, H3, H4, H5, H6, H9, H13, H14 and H15": "1 C at 1.08 to 1.09 Å", "H7": "1 N at 1.06 Å, facing 1 Cl at 1.92 Å (N–H···Cl 176°)", "H8": "1 N at 1.05 Å, facing 1 Cl at 2.01 Å (N–H···Cl 170°)", "H10 and H12": "1 O at 0.98 to 0.99 Å, facing 1 Cl at 2.05 to 2.10 Å (O–H···Cl 169 to 174°)", "H11": "1 N at 1.06 Å, facing 1 O at 1.63 Å (N–H···O 172°)", "O": "2 H at 0.98 and 0.99 Å (106° apart)", "N1": "1 H at 1.06 Å and 2 C at 1.34 Å (C–N–C 123°)", "N2": "2 H at 1.05 and 1.06 Å (108° apart) and 2 C at 1.46 and 1.51 Å (C–N–C 112°)", "Cl1": "1 H at 1.92 Å", "Cl2": "2 H at 2.01 and 2.05 Å (91° apart)"}, "lowest_mixture_of_other_formulas": [{"formula": "NH4Cl", "space_group": "P-43m", "share_of_atoms": 0.375, "formation_energy_eV_per_atom": -0.706, "structure_is_from": "the Materials Project"}, {"formula": "C", "share_of_atoms": 0.336}, {"formula": "CH4", "space_group": "I-43m", "share_of_atoms": 0.195, "formation_energy_eV_per_atom": -0.258, "structure_is_from": "the Materials Project"}, {"formula": "H2O", "space_group": "R-3", "share_of_atoms": 0.094, "formation_energy_eV_per_atom": -1.067, "structure_is_from": "the Materials Project"}], "energy_above_that_mixture_meV_per_atom": 176}, "measured": ["Measured at an unlisted temperature: a = 8.976 Å, b = 9.144 Å, c = 9.532 Å, α = 63.84°, β = 78.56° and γ = 70.59° (Acta Crystallographica E, 2007; COD 2213525). The relaxed volume is 4.2% smaller. In the measured cell, the relaxed fractional coordinates put every atom but H within 0.11 Å of its measured place, and every H within 0.29 Å. A measured place of H is often rough, above all where it was found with X-rays, which hardly see H and put it too near the atom that it is bonded to."], "notes_on_the_results": {"notes": ["DFT reaches this structure both by itself and after a learned potential has taken the relaxation's first steps. No distortion of lower symmetry was looked for, except any that an order of spins or orbitals brings, so the crystal may be unstable against one.", "The strongest bonds, judged by their lengths, form separate C₂₄H₂₆N₄ and H₂O groups and single Cl atoms, and the shortest contact between those is H–O at 1.63 Å. Between atoms other than H it is O–N at 2.68 Å.", "No moments survive from a start with parallel spins.", "The band gap is indirect, from the zone-boundary point k = (0.5, 0.5, 0) to a point near k = (0.27, 0.07, 0.43). The least direct gap lies at a point near k = (0.32, 0.27, −0.23). Here k is in the reciprocal axes of the conventional cell."]}, "run_times": {"relaxation_and_ground_state": ["The learned potential PET-MAD, first guess at the structure, which DFT may not use (64 atoms): 55 s on 4 vCPUs (AMD EPYC).", "r²SCAN+rVV10 single point, 2 runs (64 atoms, 18 k-points, spin-polarised): 13 to 17 s each on 16 vCPUs (AMD EPYC).", "r²SCAN+rVV10 relaxation, 5 runs (64 atoms): from 11 s (18 k-points, 2 steps) to 37 s (18 k-points, 15 steps) on 16 vCPUs (AMD EPYC), summing to 1.7 min.", "r²SCAN+rVV10 single point with band energies, 2 runs (64 atoms, 18 k-points): 19 s (bands at 52 k-points) and 26 s (bands at 97 k-points) on 16 vCPUs (AMD EPYC).", "Together these used 50 vCPU-minutes."]}}